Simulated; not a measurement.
{"material": "In₀.₁₂₅Al₀.₈₇₅N/AlN on GaN(0001)", "family": "junctions of wurtzite nitrides and oxides", "design": {"substrate": "GaN", "face": "0001", "first": "In0.125Al0.875N", "second": "AlN"}, "junction": "In₀.₁₂₅Al₀.₈₇₅N/AlN on GaN(0001)", "substrate": "GaN", "face": "0001", "method": "VASP. Each layer is strained to the substrate's lattice and relaxed in r²SCAN+rVV10. Its band edges are HSE06's, plus the shift that spin–orbit coupling gives the valence edge in r²SCAN. A superlattice of the two, relaxed in r²SCAN, lines them up. An alloy's conduction edge is the centre of its lowest unfolded valley.", "check_against_measurements": {"summary": "Against ten measured wurtzite junctions, all with GaN or ZnO as one side, changes in the barrier for holes were worse than predicting none. That comes from ScAlN on GaN, which missed a second-hand value (Jin et al., 2020, as quoted by Lonergan et al., 2026) by 0.79 eV. Our DFT code gives the same barrier within 0.01, and the cause is unchecked. Scandium was left out of these rules after that was seen. The other nine missed by 0.07 on average, where their measured barriers average only 0.11 and none is over 0.25, so they miss the bar too. Of four barriers for electrons, two came out at about half the measured value, and one at over twice it. Larger barriers are unchecked, and the gaps weren't scored.", "properties": {"barrier for electrons": {"bar": "missed, with only four measured junctions against the six needed, which were 0.18 eV off on barriers that average 0.33", "least_change_taken_as_resolved": "0.35 eV"}, "barrier for holes": {"bar": "missed, with an error in a change of 0.25 eV, or 0.09 without one junction with scandium, where predicting no change has 0.17 and the bar is half of that", "least_change_taken_as_resolved": "0.35 eV"}}, "failed": {"barrier for holes, counting one junction with scandium, which was then left out of the family": "an error in a change of 0.25 eV, against a bar of 0.09 and 0.17 for predicting no change"}}, "limits": "The atoms are at rest and the interfaces abrupt. Each layer is taken as coherent and uniform, whether or not it could be grown so. This method's gaps are mostly too small, by up to about 0.3 eV in cubic III–V compounds, 0.5 in cubic II–VI ones and 0.9 in ZnO, so it can close a narrow gap that is really open. On this polar face the layers' polarisation gives them fields. The barriers are the steps at the interfaces, without those. An alloy's small cell can split its top valence bands without any strain, which lifts its valence edge. The small cell also mixes the valleys, so the conduction edge can lie 0.3 eV above the cell's lowest level, and is then uncertain by about 0.1. The line-up is the mean over two cuts of the alloy's cell, of which the first is shown.", "definition": "A barrier is the step in energy that a carrier meets in passing from the first layer into the second, as the mean of the superlattice's two interfaces. For electrons it is the second layer's conduction edge less the first's, and for holes the first layer's valence edge less the second's.", "barriers_eV": {"HSE06": {"electrons": 0.763, "holes": -0.02}, "HSE06 with spin–orbit coupling": {"electrons": 0.763, "holes": -0.021}}, "alignment_as_calculated": "of type II, with electrons in the first layer and holes in the second, whose edges lie 4.32 eV apart, though its smaller barrier is near enough to zero for the method's error to change the type", "fields_along_0001_in_the_superlattices_layers_MV_per_cm": [-2.4, 3.6], "first_layer": {"material": "In0.125Al0.875N", "cell": "one special quasirandom structure of 32 atoms", "unstrained_a_by_Vegards_law_A": 3.157, "mean_strain_in_plane_percent": 0.79, "strain_along_growth_axis_percent": -0.35, "mean_tensile_stress_in_plane_GPa": 3.5, "mean_bond_lengths_A": {"Al–N": 1.909, "In–N": 2.1}, "band_gap_eV": {"HSE06": 4.338, "HSE06 with spin–orbit coupling": 4.338}, "HSE06_valleys_above_conduction_edge_eV": {"Γ": [0.0], "U": [1.48, 1.49, 1.48], "K": [1.84], "M": [2.26, 2.24, 2.26]}, "r2SCAN_splitting_of_top_two_valence_bands_by_strain_and_the_cells_low_symmetry_eV": 0.122, "structure_before_relaxing": {"cell_A": [[6.364, 0.0, 0.0], [-3.182, 5.511, 0.0], [0.0, 0.0, 10.078]], "symbols": ["In", "N", "Al", "N", "Al", "N", "Al", "N", "Al", "N", "In", "N", "Al", "N", "Al", "N", "Al", "N", "Al", "N", "Al", "N", "Al", "N", "Al", "N", "Al", "N", "Al", "N", "Al", "N"], "positions_A": [[0.0, 1.837, 1.26], [0.0, 1.837, 3.149], [1.591, 0.919, 3.779], [1.591, 0.919, 0.63], [0.0, 1.837, 6.299], [0.0, 1.837, 8.189], [1.591, 0.919, 8.818], [1.591, 0.919, 5.669], [-1.591, 4.593, 1.26], [-1.591, 4.593, 3.149], [0.0, 3.674, 3.779], [0.0, 3.674, 0.63], [-1.591, 4.593, 6.299], [-1.591, 4.593, 8.189], [0.0, 3.674, 8.818], [0.0, 3.674, 5.669], [3.182, 1.837, 1.26], [3.182, 1.837, 3.149], [4.773, 0.919, 3.779], [4.773, 0.919, 0.63], [3.182, 1.837, 6.299], [3.182, 1.837, 8.189], [4.773, 0.919, 8.818], [4.773, 0.919, 5.669], [1.591, 4.593, 1.26], [1.591, 4.593, 3.149], [3.182, 3.674, 3.779], [3.182, 3.674, 0.63], [1.591, 4.593, 6.299], [1.591, 4.593, 8.189], [3.182, 3.674, 8.818], [3.182, 3.674, 5.669]]}, "structure_after_relaxing": {"cell_A": [[6.364, 0.0, 0.0], [-3.182, 5.511, 0.0], [0.0, 0.0, 10.091]], "symbols": ["In", "N", "Al", "N", "Al", "N", "Al", "N", "Al", "N", "In", "N", "Al", "N", "Al", "N", "Al", "N", "Al", "N", "Al", "N", "Al", "N", "Al", "N", "Al", "N", "Al", "N", "Al", "N"], "positions_A": [[-0.0, 1.823, 1.212], [-0.0, 1.698, 3.331], [1.598, 0.904, 3.81], [1.73, 0.857, 0.556], [-0.0, 1.807, 6.335], [-0.0, 1.82, 8.252], [1.617, 0.911, 8.773], [1.601, 0.899, 5.729], [-1.598, 4.612, 1.183], [-1.717, 4.679, 3.086], [0.0, 3.72, 3.814], [0.0, 3.822, 0.577], [-1.614, 4.589, 6.344], [-1.616, 4.591, 8.229], [0.0, 3.694, 8.759], [-0.0, 3.671, 5.941], [3.182, 1.826, 1.23], [3.182, 1.835, 3.18], [4.766, 0.904, 3.81], [4.634, 0.857, 0.556], [3.182, 1.84, 6.282], [3.182, 1.85, 8.177], [4.747, 0.911, 8.773], [4.763, 0.899, 5.729], [1.598, 4.612, 1.183], [1.717, 4.679, 3.086], [3.182, 3.693, 3.738], [3.182, 3.661, 0.63], [1.614, 4.589, 6.344], [1.616, 4.591, 8.229], [3.182, 3.663, 8.812], [3.182, 3.676, 5.674]]}}, "second_layer": {"material": "AlN", "cell": "four atoms", "unstrained_a_by_Vegards_law_A": 3.102, "mean_strain_in_plane_percent": 2.58, "strain_along_growth_axis_percent": -1.56, "mean_tensile_stress_in_plane_GPa": 11.5, "mean_bond_lengths_A": {"Al–N": 1.913}, "band_gap_eV": {"HSE06": 5.08, "HSE06 with spin–orbit coupling": 5.08}, "HSE06_valleys_above_conduction_edge_eV": {"Γ": [0.0], "U": [1.04, 1.04, 1.04], "K": [1.26], "M": [1.55, 1.55, 1.55]}, "r2SCAN_splitting_of_top_two_valence_bands_eV": 0.531, "structure_before_relaxing": {"cell_A": [[3.182, 0.0, 0.0], [-1.591, 2.756, 0.0], [0.0, 0.0, 4.895]], "symbols": ["Al", "N", "Al", "N"], "positions_A": [[0.0, 1.837, 1.224], [0.0, 1.837, 3.059], [1.591, 0.919, 3.671], [1.591, 0.919, 0.612]]}, "structure_after_relaxing": {"cell_A": [[3.182, 0.0, 0.0], [-1.591, 2.756, 0.0], [0.0, 0.0, 4.892]], "symbols": ["Al", "N", "Al", "N"], "positions_A": [[0.0, 1.837, 1.189], [-0.0, 1.837, 3.092], [1.591, 0.919, 3.635], [1.591, 0.919, 0.646]]}}, "superlattice_before_relaxing": {"cell_A": [[6.364, 0.0, 0.0], [-3.182, 5.511, 0.0], [0.0, 0.0, 29.814]], "symbols": ["In", "N", "Al", "N", "Al", "N", "Al", "N", "Al", "N", "In", "N", "Al", "N", "Al", "N", "Al", "N", "Al", "N", "Al", "N", "Al", "N", "Al", "N", "Al", "N", "Al", "N", "Al", "N", "In", "N", "Al", "N", "Al", "N", "In", "N", "Al", "N", "Al", "N", "Al", "N", "Al", "N", "Al", "N", "Al", "N", "Al", "N", "Al", "N", "Al", "N", "Al", "N", "Al", "N", "Al", "N", "Al", "N", "Al", "N", "Al", "N", "Al", "N", "Al", "N", "Al", "N", "Al", "N", "Al", "N", "Al", "N", "Al", "N", "Al", "N", "Al", "N", "Al", "N", "Al", "N", "Al", "N", "Al", "N"], "positions_A": [[-0.0, 1.823, 1.212], [-0.0, 1.698, 3.331], [1.598, 0.904, 3.81], [1.73, 0.857, 0.556], [-0.0, 1.807, 6.335], [-0.0, 1.82, 8.252], [1.617, 0.911, 8.773], [1.601, 0.899, 5.729], [-1.598, 4.612, 1.183], [-1.717, 4.679, 3.086], [-0.0, 3.72, 3.814], [-0.0, 3.822, 0.577], [-1.614, 4.589, 6.344], [-1.616, 4.591, 8.229], [-0.0, 3.694, 8.759], [-0.0, 3.671, 5.941], [3.182, 1.826, 1.23], [3.182, 1.835, 3.18], [4.766, 0.904, 3.81], [4.634, 0.857, 0.556], [3.182, 1.84, 6.282], [3.182, 1.85, 8.177], [4.747, 0.911, 8.773], [4.763, 0.899, 5.729], [1.598, 4.612, 1.183], [1.717, 4.679, 3.086], [3.182, 3.693, 3.738], [3.182, 3.661, 0.63], [1.614, 4.589, 6.344], [1.616, 4.591, 8.229], [3.182, 3.663, 8.812], [3.182, 3.676, 5.674], [-0.0, 1.823, 11.303], [-0.0, 1.698, 13.422], [1.598, 0.904, 13.901], [1.73, 0.857, 10.647], [-1.598, 4.612, 11.274], [-1.717, 4.679, 13.177], [-0.0, 3.72, 13.905], [-0.0, 3.822, 10.668], [3.182, 1.826, 11.321], [3.182, 1.835, 13.271], [4.766, 0.904, 13.901], [4.634, 0.857, 10.647], [1.598, 4.612, 11.274], [1.717, 4.679, 13.177], [3.182, 3.693, 13.83], [3.182, 3.661, 10.722], [0.0, 1.837, 16.326], [0.0, 1.837, 18.229], [1.591, 0.919, 18.772], [1.591, 0.919, 15.782], [0.0, 1.837, 21.218], [0.0, 1.837, 23.121], [1.591, 0.919, 23.664], [1.591, 0.919, 20.675], [0.0, 1.837, 26.11], [0.0, 1.837, 28.013], [1.591, 0.919, 28.557], [1.591, 0.919, 25.567], [-1.591, 4.593, 16.326], [-1.591, 4.593, 18.229], [0.0, 3.674, 18.772], [0.0, 3.674, 15.782], [-1.591, 4.593, 21.218], [-1.591, 4.593, 23.121], [0.0, 3.674, 23.664], [0.0, 3.674, 20.675], [-1.591, 4.593, 26.11], [-1.591, 4.593, 28.013], [0.0, 3.674, 28.557], [0.0, 3.674, 25.567], [3.182, 1.837, 16.326], [3.182, 1.837, 18.229], [4.773, 0.919, 18.772], [4.773, 0.919, 15.782], [3.182, 1.837, 21.218], [3.182, 1.837, 23.121], [4.773, 0.919, 23.664], [4.773, 0.919, 20.675], [3.182, 1.837, 26.11], [3.182, 1.837, 28.013], [4.773, 0.919, 28.557], [4.773, 0.919, 25.567], [1.591, 4.593, 16.326], [1.591, 4.593, 18.229], [3.182, 3.674, 18.772], [3.182, 3.674, 15.782], [1.591, 4.593, 21.218], [1.591, 4.593, 23.121], [3.182, 3.674, 23.664], [3.182, 3.674, 20.675], [1.591, 4.593, 26.11], [1.591, 4.593, 28.013], [3.182, 3.674, 28.557], [3.182, 3.674, 25.567]]}, "superlattice_after_relaxing": {"cell_A": [[6.364, 0.0, 0.0], [-3.182, 5.511, 0.0], [0.0, 0.0, 29.814]], "symbols": ["In", "N", "Al", "N", "Al", "N", "Al", "N", "Al", "N", "In", "N", "Al", "N", "Al", "N", "Al", "N", "Al", "N", "Al", "N", "Al", "N", "Al", "N", "Al", "N", "Al", "N", "Al", "N", "In", "N", "Al", "N", "Al", "N", "In", "N", "Al", "N", "Al", "N", "Al", "N", "Al", "N", "Al", "N", "Al", "N", "Al", "N", "Al", "N", "Al", "N", "Al", "N", "Al", "N", "Al", "N", "Al", "N", "Al", "N", "Al", "N", "Al", "N", "Al", "N", "Al", "N", "Al", "N", "Al", "N", "Al", "N", "Al", "N", "Al", "N", "Al", "N", "Al", "N", "Al", "N", "Al", "N", "Al", "N"], "positions_A": [[0.0, 1.825, 1.237], [0.0, 1.705, 3.357], [1.598, 0.911, 3.822], [1.729, 0.86, 0.591], [0.0, 1.81, 6.33], [0.0, 1.822, 8.246], [1.617, 0.913, 8.754], [1.602, 0.902, 5.739], [-1.602, 4.619, 1.214], [-1.72, 4.686, 3.113], [-0.0, 3.727, 3.821], [-0.0, 3.83, 0.635], [-1.614, 4.592, 6.341], [-1.617, 4.593, 8.223], [0.0, 3.696, 8.738], [0.0, 3.675, 5.95], [3.182, 1.832, 1.248], [3.182, 1.841, 3.201], [4.766, 0.911, 3.822], [4.636, 0.86, 0.591], [3.182, 1.843, 6.28], [3.182, 1.852, 8.173], [4.747, 0.913, 8.754], [4.762, 0.902, 5.739], [1.602, 4.619, 1.214], [1.72, 4.686, 3.113], [3.182, 3.697, 3.754], [3.182, 3.671, 0.66], [1.614, 4.592, 6.341], [1.617, 4.593, 8.223], [3.182, 3.665, 8.793], [3.182, 3.679, 5.686], [0.0, 1.823, 11.265], [0.0, 1.696, 13.388], [1.6, 0.903, 13.852], [1.731, 0.857, 10.627], [-1.599, 4.612, 11.241], [-1.72, 4.677, 13.142], [-0.0, 3.719, 13.847], [-0.0, 3.824, 10.648], [3.182, 1.827, 11.288], [3.182, 1.835, 13.235], [4.764, 0.903, 13.852], [4.633, 0.857, 10.627], [1.599, 4.612, 11.241], [1.72, 4.677, 13.142], [3.182, 3.69, 13.788], [3.182, 3.661, 10.7], [-0.0, 1.802, 16.34], [-0.0, 1.811, 18.239], [1.591, 0.914, 18.794], [1.606, 0.895, 15.764], [-0.0, 1.836, 21.223], [-0.0, 1.837, 23.117], [1.588, 0.917, 23.668], [1.594, 0.917, 20.684], [-0.0, 1.842, 26.124], [0.0, 1.846, 28.034], [1.618, 0.916, 28.53], [1.586, 0.921, 25.563], [-1.61, 4.589, 16.374], [-1.609, 4.591, 18.259], [-0.0, 3.663, 18.759], [-0.0, 3.67, 15.975], [-1.586, 4.588, 21.223], [-1.588, 4.592, 23.117], [-0.0, 3.672, 23.668], [-0.0, 3.668, 20.666], [-1.595, 4.591, 26.101], [-1.598, 4.592, 27.991], [-0.0, 3.706, 28.553], [-0.0, 3.674, 25.562], [3.182, 1.832, 16.322], [3.182, 1.835, 18.225], [4.773, 0.914, 18.794], [4.758, 0.895, 15.764], [3.182, 1.831, 21.238], [3.182, 1.833, 23.128], [4.776, 0.917, 23.668], [4.77, 0.917, 20.684], [3.182, 1.846, 26.089], [3.182, 1.854, 27.972], [4.746, 0.916, 28.53], [4.778, 0.921, 25.563], [1.61, 4.589, 16.374], [1.609, 4.591, 18.259], [3.182, 3.665, 18.809], [3.182, 3.671, 15.726], [1.586, 4.588, 21.223], [1.588, 4.592, 23.117], [3.182, 3.676, 23.656], [3.182, 3.666, 20.695], [1.595, 4.591, 26.101], [1.598, 4.592, 27.991], [3.182, 3.673, 28.557], [3.182, 3.679, 25.545]]}, "run_times": ["r²SCAN+rVV10 relaxation of a strained layer in VASP, 2 runs (4 to 32 atoms): 103 to 1,568 s each on 16 vCPUs (AMD EPYC).", "r²SCAN and HSE06 levels of a strained layer in VASP, 2 runs (4 to 32 atoms): 64 to 1,230 s each on 16 vCPUs (AMD EPYC, Intel Xeon).", "r²SCAN levels of a strained layer, without and with spin–orbit coupling, in VASP, 2 runs (4 to 32 atoms): 24 to 554 s each on 16 vCPUs (AMD EPYC, Intel Xeon).", "r²SCAN relaxation of the superlattice in VASP, 2 runs (96 atoms): 886 to 1,587 s each on 60 vCPUs (AMD EPYC, Intel Xeon)."]}